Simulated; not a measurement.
{"formula": "SrRuO3", "space_group": "I4/mcm", "property": "dilute substitutional solute", "of": {"solute": "N", "on_the_site_of": "O"}, "method": {"name": "r²SCAN supercell, relaxed in a fixed cell and corrected for its strain", "program": "dft", "known_error": "In pure non-magnetic metals, plain r²SCAN missed 22 measured heats of solution by 0.13 eV on average and up to 0.5, 32 changes of volume by 0.6 Å³ and up to 3.8, with transition metals' the worst, and 18 bindings with a vacancy by 0.07 eV and up to 0.2, and all three heats at saturation were 0.3 to 0.7 eV too high; no compound was checked; no magnet was checked in this functional."}, "notes": ["An element's sites are numbered in the order in which the structure lists them.", "The remaining notes are on the crystal's structure and ground state.", "A real form can lie above another if it is made at high pressure or temperature. DFT can also misrank two forms, as r²SCAN puts rutile above anatase, and hcp Co above bcc.", "Without a U, r²SCAN can turn an insulating oxide or halide with moments into a metal.", "r²SCAN can give a metal moments that are too large, or that the real one lacks, and can choose the wrong order."], "caution": "The crystal's structure or ground state is in some doubt; see the notes after the results.", "structure": {"cell": {"a": 5.519, "c": 7.965}, "sites": [["Sr", "4b", 0, 0.5, 0.25], ["Ru", "4c", 0, 0, 0], ["O", "4a", 0, 0, 0.25], ["O", "8h", 0.2059, 0.7059, 0]], "relaxed_in": "r²SCAN", "starting_structure": "a calculated one from the Materials Project"}, "values": {"replaces": "O", "site": ["O", "4a", 0, 0, 0.25], "heat_of_solution_from_its_element_eV": 0.64, "chemical_potential_of_the_replaced_atom_for_that_heat_from_its_element_eV": -1.92, "heat_of_solution_at_saturation_eV": 0.64, "change_of_volume_Å3_per_solute_atom": -0.4}, "ground_state": {"method": "r²SCAN", "program": "dft", "energy_above_hull_meV_per_atom": 6, "magnetic_order": "ferromagnetic"}, "notes_on_the_results": {"notes": ["One atom of N took the place of one of O in a ferromagnetic supercell of 60 atoms that repeats every 9.6 Å, and the atoms were relaxed in the fixed cell. Each of two unlike sites was calculated.", "Its heat of solution on O1 is 0.64 eV, counted from N₂ molecules. That is for the growth of the host that favours the solute most, with a chemical potential, counted from the element at 0 K, of −1.92 eV for O, in equilibrium with elemental Ru and solid Sr₄Ru₃O₁₀ from the Materials Project. The heat would be 0.79 eV on O2. None of the compounds of N that were calculated would form first in that growth, so the heat at saturation is the same. The higher the heat at saturation, the less dissolves there. The other elements' sites weren't calculated, and may be cheaper.", "With the N on O1, relaxing moves the nearest atoms: 2 Ru by 0.21 Å inwards. The N ends 0.03 Å off the site, and as nearest neighbours has 2 Ru at 1.78 Å. By the cell's stress and the host's bulk modulus, each atom of N would shrink the crystal by 0.4 Å³, or 4% of a mean atom's volume. The solute is set against the supercell relaxed without it, which lies 0.08 eV under the undistorted crystal. The N has next to no moment. It changes the crystal's net moment by −3.09 μB.", "On O2 the N would change the volume by +0.1 Å³, and has 2 Ru at 1.78 Å.", "No site between the atoms was calculated. Each cell was relaxed again after the N had been pushed 0.3 Å off its place, so that no symmetry could hold it. That gained no more than 0.02 eV. A lower form may still have been missed. Zero-point motion and the entropy of vibrations are left out.", "The remaining notes are on the crystal's structure and ground state.", "The crystal lies 6 meV per atom above another structure of this formula, one from the Materials Project in space group Pnma.", "The Ru ions lie on a symmetry axis and, by a rough count from the net moment, may have their d level partly filled, and no run started from a Jahn–Teller distortion that alternates from ion to ion. So r²SCAN could have missed a gap that needs such a distortion, or an order of the orbitals or charges.", "The ground state leaves out spin–orbit coupling, which is strong on Ru, and can change or remove the moments, and with them the order and any gap."]}, "run_times": {"this_property": ["Choice of a supercell: 2 s on 16 vCPUs (AMD EPYC).", "r²SCAN single point, 6 runs (spin-polarised): from 26 s (10 atoms, 1,296 k-points) to 11 min (60 atoms, 216 k-points) on 16 vCPUs (AMD EPYC), summing to 34 min.", "r²SCAN single point (60 atoms, 216 k-points, spin-polarised): 7.2 min on 32 vCPUs (AMD EPYC).", "r²SCAN relaxation in a fixed cell, 6 runs (60 atoms, 3×3×3 k-mesh, spin-polarised): from 2.1 min (5 steps) to 5.8 min (8 steps) on 16 vCPUs (AMD EPYC), summing to 22 min.", "Together these used 19 vCPU-hours.", "Its runs, timed or not, include those on the perfect crystal, but not any shared ones behind its elements' energies and its competing phases."]}}